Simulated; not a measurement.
{"material": "AlN with La on 8.33% of the cation sites, as a (0001) film at -1% biaxial strain", "series": ["AlN with 4 X on cation sites, in a cell of 48 formula units, as a film at -1% strain: the element X changes", "AlN with 4 La on cation sites, in a cell of 48 formula units, as a film: the strain changes", "Wurtzites with 4 La on cation sites, in a cell of 48 formula units, as a film at -1% strain: the host changes", "AlN with n La on cation sites, in a cell of 48 formula units, as a film at -1% strain: the number n changes"], "method": "Plane-wave PAW DFT in our DFT code, with static nuclei, in a neutral periodic cell of 48 formula units, Al44La4N48. Structures were searched with the learned potential PET-MAD, which also proposed the steps, and relaxed on r²SCAN+rVV10's forces at the k-point (¼, ¼, ¼). Values in r²SCAN, PBEsol and LDA are each relaxed again in that functional, on its own lattice, and HSE06's are single points on the r²SCAN+rVV10 structures. Energies, gaps and charges are taken on four k-points that include Γ, after a search for lower electronic states, which also tries spin in the main method, and in the others if the gap is narrow. A gap is between the last filled and the first empty level there, a defect's included. The smooth cutoff is centred at 570 eV, or 510 eV in HSE06. The film is a bulk cell with no surfaces, whose plane is held at this strain from the same composition's stress-free wurtzite phase (positive is tensile). Its height is free. The cations are in one fixed quasi-random arrangement. Coordinations are Hoppe's effective ones, with their weighted bond lengths. The dopants' and vacancies' sites aren't searched again in the reversed state, so it can differ in energy. Uniform reversal is a climbing elastic band on which the columns of atoms along c are held in step. The atoms are otherwise free. A barrier is its top over the starting state. That top wasn't tested for a second unstable direction, so a lower way may lie beside it. The polarisation is half the charge that a reversal moves along c, by Berry phases. Those phases, and the images' and the reversed state's energies, are at (¼, ¼, ¼). The steepest slope is the field along c at which the band's own path would run downhill throughout. Nothing is relaxed in a field, so it only estimates the intrinsic coercive field. Real films switch by nuclei and moving walls, at lower fields. The free path holds no atoms, and its barrier depends on the cell's size. It was searched with PET-MAD, on which its way between the saddles rests. The other methods have only the saddle that is highest in the main one.", "known_errors": ["The checks against measurements give mean differences, for r²SCAN+rVV10 unless another method is named. Our marks were set beforehand. A value's is in brackets, and changes between compositions or stresses have to be within 50% of their size, with 80% going the right way.", "The polarisation, against the remanent one of AlScN, AlBN, AlYN, AlGdN, GaScN and ZnMgO films: 7% off on 15 values (mark 10%); the changes are 37% off; 6 of 6 go the right way. This met our marks.", "The steepest slope of a uniform reversal's energy against its polarisation, in stress-free cells, against alloy films' coercive fields: 4.0 times as large on 9 values (mark 50%). This missed our marks. In clamped AlScN it's 6 times. Films switch by nuclei and moving walls.", "That slope's relative changes, against those of coercive fields: the changes are 39% off; 12 of 14 go the right way. This met our marks.", "Barriers have no measured values. Other dopants weren't checked, nor the effects of vacancies.", "VASP's r²SCAN+rVV10 differs by 1% on 6 barriers (of 228 meV per formula unit on average).", "In undoped crystals, on 24 barriers (of 409 meV per formula unit on average), the differences from the RPA are 3% for r²SCAN+rVV10, 4% for r²SCAN, 8% for PBEsol, 4% for LDA and 2% for HSE06.", "The free path is searched twice, the second time harder, and the lower sound one is kept. ", "Our DFT code warns that the Berry phases' mesh is coarse, but 2×2×4 k-points changed 7 polarisations by 0.2% at most.", "Another quasi-random arrangement of the dopants changed 12 uniform barriers by 4% on average, and 19 meV per formula unit at most."], "starting_state": {"r²SCAN+rVV10": {"a_A": 3.148, "c_A": 5.107, "c_over_a": 1.622, "mean_u": 0.3799, "least_and_most_buckling_of_a_column_A": [0.38, 0.71], "volume_per_cation_site_A3": 21.91, "by_element": {"Al": {"coordination": 4.0, "bond_A": 1.895, "bader_charge_e": 2.49}, "La": {"coordination": 4.1, "bond_A": 2.301, "bader_charge_e": 1.8}, "N": {"coordination": 3.7, "bond_A": 1.899, "bader_charge_e": -2.44}}, "mean_stress_in_the_plane_GPa": -4.2}, "gap_eV": {"r²SCAN+rVV10": 3.42, "HSE06": 4.26}}, "uniform_reversal": {"by the layered hexagonal structure": {"motion": "Each buckled layer flattens, and buckles the other way.", "barrier_meV_per_formula_unit": {"r²SCAN+rVV10": 504.2, "r²SCAN": 497.9, "PBEsol": 473.0, "LDA": 488.3, "HSE06": 498.7}, "polarisation_uC_per_cm2": {"r²SCAN+rVV10": 132.0, "r²SCAN": 131.6, "PBEsol": 131.1, "LDA": 133.3}, "steepest_slope_as_a_field_there_and_back_MV_per_cm": {"r²SCAN+rVV10": [43.6, 42.2], "r²SCAN": [44.4, 42.9], "PBEsol": [39.4, 38.4], "LDA": [40.7, 39.9]}, "reversed_state's_energy_meV_per_formula_unit": {"r²SCAN+rVV10": 0.8, "r²SCAN": 0.8, "PBEsol": 0.8, "LDA": 0.8}, "r²SCAN+rVV10": {"anions'_mean_travel_against_the_cations_A": 1.226, "effective_charge_of_an_anion_over_that_travel_e": -2.94, "images": {"charge_switched_uC_per_cm2": [0.0, 3.1, 14.2, 35.5, 63.4, 95.7, 131.3, 166.4, 198.6, 226.9, 249.0, 260.8, 264.0], "energy_meV_per_formula_unit": [0.0, 10.5, 62.5, 182.1, 338.4, 460.2, 504.4, 462.4, 346.4, 194.3, 71.9, 14.1, 0.8], "largest_force_left_eV_per_A": 0.08}}, "top": {"r²SCAN+rVV10": {"a_A": 3.148, "c_A": 4.961, "c_over_a": 1.576, "mean_u": 0.4994, "least_and_most_buckling_of_a_column_A": [-0.01, 0.01], "volume_per_cation_site_A3": 21.28, "by_element": {"Al": {"coordination": 3.4, "bond_A": 1.819, "bader_charge_e": 2.5}, "La": {"coordination": 3.4, "bond_A": 2.24, "bader_charge_e": 1.78}, "N": {"coordination": 3.2, "bond_A": 1.819, "bader_charge_e": -2.44}}, "mean_stress_in_the_plane_GPa": -24.3}, "gap_eV": {"r²SCAN+rVV10": 3.15, "HSE06": 3.83}}}}, "lowest_free_path_found": {"search": "PET-MAD relaxed 10 paths, towards 1 reversed state. The one that was kept, by its r²SCAN+rVV10 top, began as the route by the layered hexagonal structure, taken by single columns. It has 22 high summits in PET-MAD, of which r²SCAN+rVV10 refined 1.", "barrier_meV_per_formula_unit": {"r²SCAN+rVV10": 54.5, "r²SCAN": 49.4, "PBEsol": 57.2, "LDA": 60.0, "HSE06": 50.5}, "r²SCAN+rVV10": {"barrier_eV_per_cell": 2.62, "barrier_over_the_lowest_uniform_one": 0.11, "columns_at_the_top": {"under a fifth of the way": 9, "on their way": 1, "over four fifths of the way": 14}}, "top": {"r²SCAN+rVV10": {"a_A": 3.148, "c_A": 5.246, "c_over_a": 1.667, "mean_u": 0.5277, "least_and_most_buckling_of_a_column_A": [-0.76, 0.76], "volume_per_cation_site_A3": 22.51, "by_element": {"Al": {"coordination": 3.9, "bond_A": 1.888, "bader_charge_e": 2.5}, "La": {"coordination": 4.2, "bond_A": 2.339, "bader_charge_e": 1.83}, "N": {"coordination": 3.7, "bond_A": 1.891, "bader_charge_e": -2.44}}, "mean_stress_in_the_plane_GPa": -3.4}, "gap_eV": {"r²SCAN+rVV10": 3.25, "HSE06": 4.06}}}, "changes": {"from": "AlN with La on 8.33% of the cation sites, as a (0001) film at 0% biaxial strain", "the barrier to uniform reversal by the layered hexagonal structure, in meV per formula unit": {"r²SCAN+rVV10": 58.2, "r²SCAN": 53.6, "PBEsol": 64.5, "LDA": 67.0, "HSE06": 59.0, "methods_agree_on_the_sign": "yes"}, "the barrier on the lowest free path found, in meV per formula unit": {"r²SCAN+rVV10": -4.1, "r²SCAN": -3.7, "PBEsol": -2.8, "LDA": -2.9, "HSE06": -3.3, "methods_agree_on_the_sign": "yes"}, "the polarisation that reverses by the layered hexagonal structure, in μC/cm²": {"r²SCAN+rVV10": 4.8, "r²SCAN": 4.6, "PBEsol": 5.0, "LDA": 5.1, "methods_agree_on_the_sign": "yes"}}, "r²SCAN+rVV10_structure_at_the_top_by_the_layered_hexagonal_structure": {"cell_A": [[9.443, 0.0, 0.0], [0.0, 10.904, 0.0], [0.0, 0.0, 9.922]], "fractional_positions": {"Al": "0.0028 0.9985 0.0033; 0.1612 0.2500 0.9755; 0.0050 0.1708 0.2076; 0.1631 0.4236 0.1810; 0.9889 0.0002 0.4314; 0.1590 0.2594 0.4582; 0.0004 0.1657 0.7248; 0.1635 0.4130 0.7508; 0.9996 0.5019 0.9437; 0.1575 0.7511 0.9736; 0.9997 0.6612 0.2182; 0.1668 0.9103 0.2140; 0.9848 0.5018 0.5081; 0.1545 0.7548 0.4724; 0.0010 0.6662 0.7364; 0.1570 0.9162 0.7253; 0.3267 0.9935 0.9739; 0.5045 0.2470 0.9978; 0.3273 0.1695 0.1774; 0.5056 0.4149 0.1923; 0.5169 0.2559 0.4094; 0.3285 0.1581 0.7672; 0.3367 0.4986 0.9632; 0.5004 0.7506 0.9437; 0.3250 0.6698 0.1831; 0.4926 0.9251 0.2001; 0.5018 0.7577 0.5191; 0.3231 0.6725 0.7580; 0.5012 0.9226 0.7549; 0.6698 0.9943 0.9704; 0.8383 0.2431 0.9824; 0.6739 0.1595 0.1886; 0.8421 0.4131 0.1814; 0.6816 0.0042 0.4789; 0.8360 0.2507 0.4494; 0.6740 0.1539 0.7447; 0.8357 0.4068 0.7601; 0.6672 0.4969 0.9628; 0.8313 0.7471 0.9493; 0.8340 0.9150 0.1987; 0.6862 0.5023 0.4642; 0.8339 0.7572 0.5161; 0.6683 0.6645 0.7343; 0.8443 0.9203 0.7520", "La": "0.3378 0.0214 0.4836; 0.5046 0.3928 0.6782; 0.3292 0.5047 0.4602; 0.6543 0.6663 0.2453", "N": "0.9970 0.0041 0.2114; 0.1672 0.2575 0.1891; 0.0032 0.1648 0.4513; 0.1293 0.4141 0.4679; 0.0023 0.0037 0.7231; 0.1675 0.2470 0.7434; 0.0012 0.1611 0.9806; 0.1648 0.4180 0.9652; 0.9985 0.4994 0.2131; 0.1594 0.7423 0.1993; 0.9957 0.6661 0.5034; 0.1427 0.9114 0.4379; 0.9975 0.4962 0.7378; 0.1601 0.7566 0.7461; 0.9952 0.6648 0.9509; 0.1644 0.9144 0.0023; 0.3289 0.0090 0.2103; 0.5015 0.2424 0.1925; 0.3424 0.2331 0.4686; 0.5436 0.4191 0.3995; 0.3229 0.9922 0.7473; 0.4992 0.1987 0.7118; 0.3329 0.1643 0.9751; 0.4959 0.4082 0.9691; 0.3354 0.5025 0.1871; 0.4627 0.7698 0.2195; 0.3304 0.7062 0.4836; 0.5324 0.9135 0.4923; 0.3145 0.5096 0.7366; 0.4976 0.7514 0.7425; 0.3303 0.6689 0.9593; 0.4970 0.9177 0.9615; 0.6660 0.9936 0.1926; 0.8363 0.2484 0.2062; 0.6708 0.1655 0.4512; 0.8328 0.4117 0.4810; 0.6756 0.9917 0.7567; 0.8318 0.2439 0.7253; 0.6706 0.1632 0.9817; 0.8443 0.4065 0.9600; 0.6750 0.4784 0.1594; 0.8566 0.7599 0.2322; 0.6657 0.6616 0.5146; 0.8362 0.9173 0.4773; 0.6839 0.5036 0.7647; 0.8340 0.7545 0.7319; 0.6643 0.6705 0.9641; 0.8407 0.9127 0.9733"}}, "run_times": ["one route's r²SCAN+rVV10 relaxations and elastic bands in our DFT code, with starts and steps from PET-MAD (96 atoms): 1,231 s on 8 vCPUs (Intel Xeon).", "a search for paths with PET-MAD, and its r²SCAN+rVV10 saddles in our DFT code, 2 runs (96 atoms): 2,792 to 4,990 s each on 16 vCPUs (AMD EPYC, Intel Xeon).", "r²SCAN+rVV10 single points in our DFT code, with a search for lower electronic states and Bader charges (96 atoms): 729 s on 8 vCPUs (Intel Xeon).", "the phases, bands and saddle relaxed again in r²SCAN, in our DFT code, with steps from PET-MAD (96 atoms): 1,270 s on 8 vCPUs (Intel Xeon).", "r²SCAN single points in our DFT code, with a search for lower electronic states (96 atoms): 117 s on 8 vCPUs (Intel Xeon).", "the phases, bands and saddle relaxed again in PBEsol, in our DFT code, with steps from PET-MAD (96 atoms): 1,182 s on 8 vCPUs (Intel Xeon).", "PBEsol single points in our DFT code, with a search for lower electronic states (96 atoms): 77 s on 8 vCPUs (Intel Xeon).", "the phases, bands and saddle relaxed again in LDA, in our DFT code, with steps from PET-MAD (96 atoms): 896 s on 8 vCPUs (Intel Xeon).", "LDA single points in our DFT code, with a search for lower electronic states (96 atoms): 48 s on 8 vCPUs (Intel Xeon).", "HSE06 single points in our DFT code, with a search for lower electronic states (96 atoms): 692 s on 16 vCPUs (Intel Xeon).", "r²SCAN+rVV10 single points in our DFT code, with a search for lower electronic states and Berry phases (96 atoms): 176 s on 8 vCPUs (Intel Xeon).", "r²SCAN single points in our DFT code, with a search for lower electronic states and Berry phases (96 atoms): 169 s on 8 vCPUs (Intel Xeon).", "PBEsol single points in our DFT code, with a search for lower electronic states and Berry phases (96 atoms): 199 s on 8 vCPUs (Intel Xeon).", "LDA single points in our DFT code, with a search for lower electronic states and Berry phases (96 atoms): 98 s on 8 vCPUs (Intel Xeon)."]}